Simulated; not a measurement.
{"formula": "NaLiPr2Te4", "space_group": "P2/m", "property": "effective masses", "method": {"name": "r²SCAN+rVV10 without spin–orbit coupling or phonons, as the bare bands' conductivity masses, averaged over each edge's carriers at 300 K", "program": "Our DFT code and BoltzTraP2 26.3.1", "known_error": "We have no test with 4f electrons in the core, and in our tests against HSE06 with spin–orbit coupling, r²SCAN's mean masses were 8% off for the electrons of 12 semiconductors and 13% off for the holes of nine, which were mostly too light."}, "notes": ["A carrier's mass is the harmonic mean over directions.", "The distance to the next band is the least at one k-point, among the states within 0.1 eV of the edge.", "Spin–orbit coupling on its heavy atoms can change the masses markedly.", "Real 4f levels, which are left out, can lie within the gap, and then take the place of a band edge.", "Coordinates of k are in the reciprocal axes of the conventional cell.", "The remaining notes are on the crystal's structure and ground state.", "Pr is calculated as trivalent, with its 4f electrons held in the core, so their moment and levels are left out. Its PAW file is pslibrary's, regenerated with an added f projector that was set by agreement with VASP.", "The gap in r²SCAN+rVV10 is typically 20 to 30% too narrow, by our tests.", "With spin–orbit coupling a gap in r²SCAN+rVV10 is usually too narrow, so it needn't be nearer the real one than the gap without.", "The ground state's values with spin–orbit coupling are our DFT code's without it, plus the changes that VASP finds in r²SCAN, since our DFT code can't add it with our PAW files that hold 4f electrons in the core."], "caution": "The crystal's structure or ground state is in some doubt; see the notes after the results.", "values": {"electron_mass_mₑ": 0.43, "electron_masses_by_direction_mₑ": {"at 8° from c": 0.39, "along b": 0.4, "at 8° from the normal to the bc plane": 0.51}, "electron_density_of_states_mass_mₑ": 0.88, "effective_density_of_conduction_states_at_300_K_per_cm3": 2.1e+19, "conduction_bottom_at": "zone-boundary point k = (0.5, 0.5, −0.5)", "distance_to_the_next_conduction_band_eV": 0.01, "hole_mass_mₑ": 0.64, "hole_masses_by_direction_mₑ": {"normal to the bc plane": 0.3, "along c": 1.5, "along b": 1.5}, "hole_density_of_states_mass_mₑ": 1.3, "effective_density_of_valence_states_at_300_K_per_cm3": 3.9e+19, "valence_top_at": "Γ", "distance_to_the_next_valence_band_eV": 0.0}, "structure": {"cell": {"a": 7.708, "b": 4.515, "c": 7.822, "beta": 109.77}, "sites": [["Na", "1a", 0, 0, 0], ["Li", "1f", 0, 0.5, 0.5], ["Pr", "1e", 0.5, 0.5, 0], ["Pr", "1g", 0.5, 0, 0.5], ["Te", "2m", 0.2447, 0, 0.745], ["Te", "2n", 0.2475, 0.5, 0.2523]], "relaxed_in": "r²SCAN+rVV10", "starting_structure": "a calculated one from the Alexandria database"}, "ground_state": {"method": "r²SCAN+rVV10", "program": "our DFT code", "energy_above_hull_meV_per_atom": 13, "magnetic_order_without_4f_moments": "none"}, "notes_on_the_results": {"notes": ["The conduction band comes within 0.02 eV of its bottom at Γ too.", "The remaining notes are on the crystal's structure and ground state.", "The ground state's band edges weren't searched for again with spin–orbit coupling, so its gap with that may be too wide."]}, "run_times": {"this_property": ["Our DFT code, r²SCAN+rVV10 single point with band energies, 5 runs (8 atoms, 36 k-points): from 5 s (bands at 72 k-points) to 8 s (bands at 320 k-points) on 16 vCPUs (AMD EPYC), summing to 32 s.", "Our DFT code, r²SCAN+rVV10 single point with band energies (8 atoms, 36 k-points, bands at 62 k-points): 12 s on 4 vCPUs (AMD EPYC).", "BoltzTraP2, band interpolation and Boltzmann transport (8 atoms, 5 bands, 648 irreducible k-points): 27 s on 4 vCPUs (AMD EPYC).", "Together these used 11 vCPU-minutes."]}}